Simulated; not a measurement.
{"material": "amorphous SiO₂/largely crystalline HfO₂ with an oxide layer of 75% B and 25% In", "family": "dipole layers between amorphous silica and largely crystalline hafnia", "design": {"dopant": "B", "codopant": "In", "share": 25}, "added_cations_1e14_per_cm2": {"B": 5.44, "In": 1.81}, "method": "Learned potentials made this structure. NEP89 quenched the two films, and PET-MAD relaxed them, and then, with every mass set to 25 u, melted the middle of the stack at 5000 K, held it at 3200 K for 4.5 ps, cooled it to 1400 K in 9 ps and then to 100 K, and relaxed it. r²SCAN at 500 eV (PAW, Γ point, dipole correction) then relaxed it for up to 12 steps, towards 0.12 eV/Å. Atoms tagged 0 stayed where the potentials put them, and those tagged 2 moved as one body. The undoped stacks' and crystalline oxides' values were calculated beforehand in the DFT code, with the same PAW files. A threshold shift is the vacuum step of a blank, which is the same stack with a layer of HfO₂, less this stack's.", "check_against_measurements": "This method missed its check: for six elements, differences between mean shifts were 0.32 V off, where 0.25 was allowed and predicting no change gives 0.44. That supports a large change's direction, and not its size. The other quantities are unchecked. No measured shift was compared for B. No measured shift was compared for In.", "limits": "There is no silicon channel, gate metal or fixed charge, and the layer was put at the interface by hand. The potentials have no explicit long-range electrostatics. PET-MAD's energies favour large dipoles more than r²SCAN's do, so it probably exaggerates differences between layers. The slab's free faces can set its gap. The melt's height is fixed by an assumed volume for each oxide, which the added thickness mostly repeats.", "note": "This is one small glass. Its step scatters from glass to glass by 0.6 to 1.2 V, depending on the layer, so only the mean of many is a prediction. A state's shares are as the DFT code divides it among the atoms, and another division would give other shares.", "zero_of_the_shifts": "The blank only adds HfO₂ to HfO₂, which should shift nothing, yet its vacuum step lies 0.26 ± 0.05 V from that of the stack with no layer, for an unknown cause. So the zero of these shifts is unsure by about that much, and those from the blank were mostly more negative than the measured ones. This layer's mean shift is negative from the blank and positive from the stack with no layer, so the calculation doesn't show which way it moves a threshold.", "threshold_shift_of_all_cells_V": {"mean": -0.153, "standard_error": 0.076, "cells": 126, "mean_from_the_stack_with_no_layer": 0.111}, "r2SCAN": {"vacuum_step_hafnia_less_silica_eV": -2.103, "slab_gap_eV": 3.861, "highest_filled_state_shares": {"O": 0.94, "Si": 0.0, "Hf": 0.05, "B": 0.01, "In": 0.01}, "lowest_empty_state_shares": {"O": 0.39, "Si": 0.0, "Hf": 0.61, "B": 0.0, "In": 0.0}, "threshold_shift_V": 0.486, "largest_force_left_eV_per_angstrom": 0.085, "dopants": {"B": {"effective_coordination_number": 2.98, "oxygen_bond_angstrom": 1.366, "share_of_its_oxygens_on_Si": 0.4, "share_of_its_oxygens_on_Hf": 0.27}, "In": {"effective_coordination_number": 5.0, "oxygen_bond_angstrom": 2.148, "share_of_its_oxygens_on_Si": 0.1, "share_of_its_oxygens_on_Hf": 0.6}}, "Si_O_Si_bridges": 43, "oxygens_on_one_Si": 10, "O_O_bonds": 0}, "structure_from_the_learned_potentials": {"cell_angstrom": [10.5, 10.5, 29.0], "elements": "O O O O Si O Si O O O O O Si O O Si Si Si O Si Si O O O Si O Si O O Si O O O Si O O O O O Si Si O O Si O O O O O Si Si O O O O O O Si Si O Si O O O Si Si O O Si O O Si O O Hf Hf O O O O O O O O O Hf Hf O Hf O Hf Hf Hf Hf O O Hf O Hf O O O O O O O O Hf Hf O Hf Hf Hf O O O Hf O O O O O O Hf O Hf O O O O O O Hf Hf O O O Hf O O O O Hf Hf O O O B B O In B O In B B O O O O O B O O", "tags": "10110000110111101011100100001110110111110001000101110100000011100101001011211212112221121211122221221211121222221122222121121111121221211112221211111111111111111111", "positions_angstrom": [[3.333, 7.796, 10.845], [8.443, 6.073, 7.992], [2.266, 5.408, 14.466], [4.545, 9.986, 11.586], [9.724, 2.888, 8.473], [2.887, 0.908, 8.178], [4.263, 3.494, 7.146], [10.034, 6.24, 5.982], [0.702, 9.196, 10.315], [9.586, 10.028, 12.336], [4.219, 4.968, 6.479], [2.073, 5.601, 10.273], [3.772, 1.765, 9.417], [4.893, 5.759, 10.498], [7.057, 5.616, 19.484], [7.697, 0.242, 6.003], [8.387, 0.629, 12.788], [8.454, 5.959, 6.359], [9.065, 2.084, 12.435], [4.206, 2.922, 12.152], [6.169, 4.941, 11.119], [3.634, 6.554, 8.34], [2.22, 6.694, 6.176], [0.786, 1.188, 11.33], [1.938, 1.7, 7.091], [7.77, 4.581, 5.768], [6.352, 8.117, 6.263], [4.83, 7.526, 6.118], [7.463, 4.96, 10.097], [5.852, 0.093, 10.852], [0.241, 4.228, 14.177], [3.028, 2.708, 6.39], [8.914, 8.795, 9.116], [8.876, 5.485, 9.447], [8.655, 2.882, 7.286], [9.357, 2.064, 9.824], [0.906, 5.934, 12.625], [4.622, 1.984, 13.415], [3.344, 2.147, 10.973], [10.148, 2.345, 11.253], [7.491, 9.409, 8.646], [9.236, 10.458, 5.559], [0.541, 7.594, 8.077], [0.582, 10.118, 11.65], [6.641, 9.567, 5.531], [3.904, 3.24, 8.738], [10.012, 4.357, 9.108], [6.663, 9.517, 10.0], [6.643, 8.289, 7.845], [3.478, 6.406, 9.977], [9.867, 7.476, 16.341], [1.946, 9.595, 12.378], [7.672, 0.173, 7.637], [9.862, 6.226, 10.538], [0.144, 10.117, 7.844], [0.609, 8.67, 5.676], [5.844, 3.1, 6.975], [0.024, 8.908, 8.925], [0.727, 7.261, 6.476], [7.322, 1.73, 5.451], [0.681, 5.372, 11.122], [5.583, 3.458, 11.444], [8.739, 7.861, 15.269], [1.306, 0.767, 5.919], [0.179, 10.134, 6.214], [3.398, 8.924, 12.002], [0.671, 2.4, 7.892], [1.53, 7.362, 18.204], [3.73, 6.478, 6.743], [7.495, 7.1, 5.717], [5.221, 1.061, 9.678], [7.357, 3.101, 6.357], [6.965, 8.774, 19.313], [1.521, 1.959, 19.632], [7.363, 7.174, 23.121], [0.29, 5.499, 18.286], [1.164, 10.461, 18.192], [8.51, 1.925, 23.549], [9.141, 1.961, 19.662], [8.837, 3.676, 21.736], [3.293, 8.915, 19.833], [1.799, 5.382, 19.694], [3.26, 5.421, 23.546], [0.863, 3.672, 21.543], [0.824, 8.924, 23.502], [10.498, 1.694, 18.029], [5.012, 1.762, 17.745], [8.512, 8.923, 23.549], [8.124, 3.868, 19.443], [6.111, 3.677, 21.536], [5.485, 5.085, 18.24], [2.734, 0.357, 19.639], [2.675, 3.594, 19.435], [7.363, 3.675, 23.122], [3.266, 8.928, 23.545], [6.07, 8.926, 23.49], [4.702, 8.927, 22.016], [6.622, 0.619, 18.035], [9.954, 8.925, 22.027], [3.265, 1.925, 23.545], [10.425, 5.929, 16.193], [3.582, 3.675, 21.728], [5.22, 1.586, 15.725], [6.774, 6.946, 14.293], [9.274, 7.276, 17.867], [3.586, 7.175, 21.736], [4.608, 5.323, 14.47], [4.702, 1.927, 22.015], [7.366, 0.173, 23.122], [0.821, 1.926, 23.504], [9.954, 1.926, 22.028], [2.116, 3.673, 23.126], [8.055, 10.433, 19.445], [9.074, 0.112, 17.729], [8.835, 7.178, 21.731], [6.066, 5.426, 23.493], [2.116, 7.175, 23.127], [6.112, 7.173, 21.534], [0.865, 7.178, 21.542], [4.318, 5.325, 19.981], [3.586, 0.177, 21.729], [1.098, 3.677, 17.969], [3.852, 0.061, 14.514], [2.12, 0.174, 23.127], [4.127, 6.737, 17.851], [8.21, 7.33, 19.582], [3.964, 3.609, 17.865], [9.065, 4.283, 17.761], [4.167, 1.866, 19.856], [0.818, 5.429, 23.494], [6.38, 5.868, 16.76], [8.508, 5.427, 23.545], [4.699, 5.424, 22.018], [2.07, 8.979, 17.204], [6.07, 1.928, 23.489], [9.433, 8.978, 20.004], [9.592, 5.464, 19.94], [9.424, 4.126, 15.588], [6.486, 3.243, 18.484], [8.838, 0.175, 21.736], [0.864, 0.174, 21.547], [6.113, 0.174, 21.536], [3.082, 6.945, 19.514], [9.95, 5.428, 22.022], [9.849, 2.279, 16.253], [6.771, 5.53, 12.486], [3.35, 4.139, 12.793], [7.153, 5.677, 13.781], [1.11, 5.169, 13.752], [3.872, 8.383, 13.485], [4.903, 6.886, 15.758], [3.449, 4.966, 13.926], [7.899, 4.812, 14.509], [7.578, 0.044, 16.214], [4.59, 1.237, 14.554], [7.382, 7.834, 15.135], [0.364, 3.779, 11.355], [0.516, 8.586, 16.103], [3.524, 8.564, 15.773], [3.614, 0.287, 17.821], [6.57, 8.725, 15.765], [3.763, 9.217, 14.572], [6.976, 0.581, 11.926], [8.043, 0.487, 14.331]]}, "structure_after_r2SCAN": {"cell_angstrom": [10.5, 10.5, 29.0], "elements": "O O O O Si O Si O O O O O Si O O Si Si Si O Si Si O O O Si O Si O O Si O O O Si O O O O O Si Si O O Si O O O O O Si Si O O O O O O Si Si O Si O O O Si Si O O Si O O Si O O Hf Hf O O O O O O O O O Hf Hf O Hf O Hf Hf Hf Hf O O Hf O Hf O O O O O O O O Hf Hf O Hf Hf Hf O O O Hf O O O O O O Hf O Hf O O O O O O Hf Hf O O O Hf O O O O Hf Hf O O O B B O In B O In B B O O O O O B O O", "tags": "10110000110111101011100100001110110111110001000101110100000011100101001011211212112221121211122221221211121222221122222121121111121221211112221211111111111111111111", "positions_angstrom": [[3.311, 7.809, 10.787], [8.443, 6.073, 7.992], [2.24, 5.387, 14.412], [4.517, 10.009, 11.52], [9.724, 2.888, 8.473], [2.887, 0.908, 8.178], [4.263, 3.494, 7.146], [10.034, 6.24, 5.982], [0.714, 9.211, 10.303], [9.562, 10.038, 12.287], [4.219, 4.968, 6.479], [2.037, 5.611, 10.252], [3.769, 1.754, 9.382], [4.849, 5.748, 10.461], [6.763, 5.579, 19.349], [7.697, 0.242, 6.003], [8.356, 0.636, 12.725], [8.454, 5.959, 6.359], [9.049, 2.096, 12.42], [4.168, 2.921, 12.068], [6.131, 4.912, 11.016], [3.634, 6.554, 8.34], [2.22, 6.694, 6.176], [0.784, 1.197, 11.346], [1.938, 1.7, 7.091], [7.77, 4.581, 5.768], [6.352, 8.117, 6.263], [4.83, 7.526, 6.118], [7.429, 4.905, 10.013], [5.839, 0.104, 10.799], [0.227, 4.19, 14.076], [3.028, 2.708, 6.39], [8.914, 8.802, 9.127], [8.853, 5.466, 9.431], [8.655, 2.882, 7.286], [9.36, 2.058, 9.82], [0.87, 5.957, 12.593], [4.637, 2.023, 13.34], [3.307, 2.108, 10.928], [10.144, 2.349, 11.247], [7.491, 9.409, 8.646], [9.236, 10.458, 5.559], [0.541, 7.594, 8.077], [0.571, 10.125, 11.64], [6.641, 9.567, 5.531], [3.904, 3.24, 8.738], [10.012, 4.357, 9.108], [6.642, 9.499, 9.988], [6.643, 8.289, 7.845], [3.444, 6.405, 9.953], [9.656, 7.512, 16.073], [1.936, 9.584, 12.366], [7.672, 0.173, 7.637], [9.811, 6.221, 10.532], [0.144, 10.117, 7.844], [0.609, 8.67, 5.676], [5.844, 3.1, 6.975], [0.024, 8.908, 8.925], [0.727, 7.261, 6.476], [7.322, 1.73, 5.451], [0.643, 5.377, 11.094], [5.534, 3.439, 11.348], [8.523, 7.978, 15.055], [1.306, 0.767, 5.919], [0.179, 10.134, 6.214], [3.385, 8.935, 11.933], [0.671, 2.4, 7.892], [1.262, 7.392, 17.968], [3.73, 6.478, 6.743], [7.495, 7.1, 5.717], [5.226, 1.07, 9.623], [7.357, 3.101, 6.357], [6.648, 8.751, 19.048], [1.225, 1.987, 19.374], [6.943, 7.183, 22.864], [0.03, 5.551, 18.054], [0.863, 10.442, 17.965], [8.091, 1.934, 23.292], [8.852, 1.975, 19.481], [8.417, 3.685, 21.479], [3.046, 8.941, 19.549], [1.506, 5.411, 19.47], [2.841, 5.43, 23.289], [0.443, 3.681, 21.286], [0.404, 8.933, 23.244], [10.193, 1.661, 17.816], [4.742, 1.799, 17.569], [8.092, 8.932, 23.292], [7.874, 3.872, 19.178], [5.692, 3.686, 21.279], [5.243, 5.117, 18.031], [2.423, 0.38, 19.365], [2.38, 3.632, 19.131], [6.943, 3.684, 22.865], [2.847, 8.937, 23.288], [5.651, 8.935, 23.233], [4.283, 8.936, 21.758], [6.274, 0.634, 17.985], [9.535, 8.934, 21.77], [2.846, 1.934, 23.288], [10.224, 5.97, 15.943], [3.162, 3.684, 21.471], [5.273, 1.437, 15.576], [6.608, 6.951, 14.136], [9.054, 7.299, 17.597], [3.167, 7.184, 21.479], [4.574, 5.264, 14.416], [4.282, 1.936, 21.758], [6.946, 0.182, 22.865], [0.402, 1.935, 23.246], [9.534, 1.935, 21.771], [1.696, 3.682, 22.869], [7.71, 10.419, 19.271], [8.721, 0.167, 17.548], [8.415, 7.187, 21.474], [5.646, 5.434, 23.236], [1.696, 7.184, 22.869], [5.693, 7.182, 21.277], [0.445, 7.186, 21.285], [3.999, 5.314, 19.714], [3.166, 0.186, 21.472], [0.848, 3.733, 17.7], [3.763, 0.091, 14.332], [1.701, 0.183, 22.87], [3.841, 6.728, 17.6], [7.901, 7.316, 19.256], [3.716, 3.63, 17.592], [8.839, 4.281, 17.512], [3.859, 1.89, 19.6], [0.398, 5.438, 23.237], [6.234, 6.082, 16.721], [8.089, 5.436, 23.288], [4.28, 5.433, 21.76], [1.826, 9.001, 16.964], [5.65, 1.936, 23.232], [9.097, 8.957, 19.75], [9.29, 5.488, 19.676], [9.316, 4.09, 15.387], [6.246, 3.277, 18.185], [8.419, 0.184, 21.479], [0.445, 0.183, 21.289], [5.694, 0.183, 21.279], [2.802, 6.964, 19.246], [9.53, 5.437, 21.764], [9.654, 2.233, 16.031], [6.742, 5.513, 12.362], [3.292, 4.116, 12.722], [7.038, 5.69, 13.662], [1.082, 5.164, 13.695], [3.899, 8.379, 13.402], [4.751, 6.954, 15.576], [3.412, 4.924, 13.86], [7.768, 4.837, 14.418], [7.18, 0.144, 16.047], [4.574, 1.198, 14.4], [7.175, 7.906, 14.928], [0.353, 3.785, 11.344], [0.331, 8.598, 15.822], [3.352, 8.633, 15.628], [3.295, 0.366, 17.542], [6.314, 8.775, 15.53], [3.688, 9.25, 14.446], [6.958, 0.626, 11.849], [7.97, 0.462, 14.245]]}, "run_times": ["melt and quench of 2 cells with the learned potential PET-MAD, 64 runs (164 atoms): 2,029 to 5,369 s each on 4 vCPUs (AMD EPYC, Intel Xeon).", "r²SCAN relaxation, 127 runs (164 atoms): 110 to 740 s each on 16 vCPUs (AMD EPYC, Intel Xeon).", "HSE06 single point, 4 runs (164 atoms): 589 to 679 s each on 16 vCPUs (AMD EPYC)."]}